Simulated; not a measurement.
{"step": "Mo(NH)Br2* → MoNBr2* + H*", "face": "β-Mo₂N(001)", "about": "Part of a network of reactions for the thermal atomic layer deposition of Mo2N on itself. The slab was cut from the crystal at rev-vdW-DF2's lattice (a = 4.244, c = 7.987 Å), and is 10.3 Å thick, with its lowest 67% of atoms held and Mo and N outermost. In rev-vdW-DF2 it had the lowest surface energy of 12 endings with the film's own formula, of 8 low-index faces that aren't polar, each in its smallest cell. In rev-vdW-DF2's tests of this slab with Cl, CO and an adatom, a finer k-mesh than the energies' moved an energy of adsorption by up to 0.03 eV (1.3%), a wider cell (where the site was the same) by 0.01 eV (0.4%), and more held layers by 0.01 eV (0.6%), where the percentages are of those energies' mean size. In rev-vdW-DF2 3.5% of the bulk crystal's phonon modes are imaginary, down to 125i cm⁻¹, so it may distort, though this slab didn't. By that functional's static energies this ending would take up more N wherever the film is stable, so a lone fragment here binds to a face that would probably be partly covered. Vibrations are taken on a rigid slab, so by the reduced mass the stretch of a bond to one of its N, other than H's, can be a quarter or more too low. The film is taken to be this form of the crystal, though it may grow in another, or be amorphous.", "method": "Plane-wave PAW DFT in our DFT code. rev-vdW-DF2 made the structures and vibrations, from starts that learned potentials proposed, and r²SCAN+rVV10, optB88-vdW and RPBE are single points on those structures. optB88-vdW is close kin to rev-vdW-DF2, so their agreement shows little, and RPBE has no dispersion, so it binds large fragments too weakly. A star marks what is adsorbed. Each fragment is alone in its cell on a clean face, where a film that grows is crowded and rough. Energies are electronic, with no zero-point energy unless they say so. The slab is Mo72N36, with its lowest 72 atoms held, in a cell of 1.08 nm² by 25 Å, with a dipole correction. Its k-mesh is 2×2 shifted for structures and 3×3 shifted for energies, which are extrapolated from a Gaussian smearing of 0.2 eV. Each energy had a search for lower electronic states. rev-vdW-DF2's also tested for a magnet, and the other methods have spin only where it found one. Wavenumbers are with the slab held still, so by the reduced mass the stretch of a bond to one of its atoms is too low, by up to about half where that atom is much the lighter. Reactants and products are each at their lowest found, and apart, from runs that aren't among those timed here. Atoms count as bonded within 1.22 times the sum of their covalent radii plus 0.1 Å, and hollows of different stacking aren't told apart.", "search": "The learned potential PET-MAD began 18 scans and 40 guesses with the bonds half made, and refined the lowest, which it also tried at 24 other places. Another learned potential climbed from 32 copies of the lowest tops. DFT tried 3 of the lowest paths, and a lower one may exist. Moves between sites and conformers are taken to be faster than the step. One calculator jumped between all these structures, which is the likely cause of any warning on its trajectory's energy.", "known_errors": ["Against 15 barriers of small molecules on Ru, Rh, Ir and NiAl, derived from measurements (three are those of functionals that match molecular beams, one of them RPBE), the mean absolute error was 0.41 eV (46% of the mean size) in rev-vdW-DF2, 0.50 (55%) in r²SCAN+rVV10, 0.35 (39%) in optB88-vdW and 0.16 (18%) in RPBE. On average rev-vdW-DF2 put the 7 from the gas 0.56 eV (77%) too low, the 5 splittings on the surface 0.29 eV (31%) too low and the 3 recombinations 0.28 eV (22%) too high. In rev-vdW-DF2, 29 differences between them of over 0.2 eV (0.87 on average) were 58% off, and 86% had the right sign. So rev-vdW-DF2 missed our pass mark (0.2 eV and 25%, with differences under 50% off and 85% right in sign). RPBE met it. Trends between faces are barely tested. No measured case had a halogen, a precursor or a large ligand, or was on Mo or a silicide.", "In all 26 whole reactions that were checked against tabulated enthalpies (of metal halides, carbonyls and RuO₄), all four methods put the way from the gaseous precursor to the film too far uphill, by a mean 1.6 to 1.9 eV a molecule (47% to 57% of the mean size). Their spread doesn't show this error, and how it's shared among the steps is unknown.", "A random 162 steps were searched again on PET-MAD alone, about three times as hard and from another seed. In rev-vdW-DF2 its top was over 0.1 eV lower (about 14% of a typical barrier) in 24, and that much higher in 11. Only 10 of the lower ones were converged saddles that lead to the products, and those were at most 0.5 eV lower.", "As a test of the program alone, VASP made r²SCAN+rVV10 single points on the same structures for 1099 steps of smaller fragments without spin. Its barriers differed from our DFT code's by a mean 0.004 eV (0.6% of their mean size), and by at most 0.03."], "outcome": "The top is a saddle that was converged on DFT's forces, with a negative curvature along its mode. DFT relaxations from its two sides gave the structures before and after it. Those could stop at 0.05 eV/Å, so either may be a shelf and no true minimum.", "reaction_energy_eV": {"rev-vdW-DF2": -0.17, "r²SCAN+rVV10": -0.03, "optB88-vdW": -0.13, "RPBE": -0.31, "range": "0.28 eV, 175% of their mean size (0.14 eV without RPBE)", "signs": "too near zero to tell"}, "in_rev-vdW-DF2": {"apart": {"Mo(NH)Br2*": "Mo to 4 Mo and 1 N; Br to 1 Mo (×2); N to 2 Mo", "MoNBr2*": "Mo to 4 Mo; Br to 1 Mo (×2); N to 1 Mo", "H*": "H to 4 Mo"}, "along_the_path": {"before": {"parting_N4–H5_Å": 1.03, "bonded": "Mo to 3 Mo; Br to 2 Mo; Br to 1 Mo; N to 1 Mo"}, "top": {"eV_against_the_top_on_the_structures_mesh": 0.0, "parting_N4–H5_Å": 1.47, "bonded": "Mo to 4 Mo; Br to 2 Mo; Br to 1 Mo; N to 2 Mo; H to 1 Mo"}, "after": {"eV_against_the_top_on_the_structures_mesh": -1.14, "parting_N4–H5_Å": 3.08, "bonded": "Mo to 4 Mo; Br to 2 Mo; Br to 1 Mo; N to 2 Mo; H to 2 Mo"}}, "at_the_top": {"bonds_to_the_slab_Å": {"Mo1–Mo(s)": [2.44, 2.62, 2.98, 3.19], "Br2–Mo(s)": [2.75, 2.83], "Br3–Mo(s)": [2.66], "N4–Mo(s)": [2.06, 2.27], "H5–Mo(s)": [1.81]}, "own_bonds_Å": {"Mo1–Br2": 2.9, "Mo1–Br3": 2.62, "Mo1–N4": 1.84}, "bader_charge_e": -1.25, "bader_charges_e": {"Mo1": 0.91, "Br2": -0.54, "Br3": -0.52, "N4": -1.09, "H5": -0.02}, "work_function_eV": {"clean": 4.15, "with_it": 4.36}, "d_band_centre_of_the_bonded_atoms_when_clean_eV": -0.31, "largest_move_of_a_slab_atom_Å": 0.32, "wavenumbers_cm-1": "1204i 45 52 59 82 113 131 137 169 205 274 414 681 747 1479", "structure_Å": "Mo1 0.00 0.00 1.56; Br2 2.25 1.74 2.07; Br3 1.45 -2.04 2.33; N4 -1.83 0.02 1.45; H5 -2.72 -1.16 1.51; Mo(s) -2.19 -1.52 -0.19; Mo(s) 0.86 1.37 -0.27; Mo(s) -2.07 1.27 -0.17; Mo(s) 0.74 -1.77 -0.22; Mo(s) 3.85 1.41 -0.24"}}, "run_times": ["a search for a fragment's poses with the learned potential PET-MAD (113 atoms): 822 s on 16 vCPUs (Intel Xeon).", "a search for a step's saddles with the learned potential PET-MAD (113 atoms): 902 s on 16 vCPUs (Intel Xeon).", "rev-vdW-DF2 search for a saddle and its ends in our DFT code, with the learned potential PET-MAD choosing the steps, 2 runs (113 atoms): 1,042 to 6,942 s each on 16 vCPUs (AMD EPYC).", "rev-vdW-DF2 relaxation of a slab in our DFT code (108 atoms): 56 s on 16 vCPUs (AMD EPYC).", "rev-vdW-DF2 single point on a slab in our DFT code, with a search for lower electronic states, 3 runs (108 to 113 atoms): 35 to 567 s each on 16 vCPUs (AMD EPYC, Intel Xeon).", "r²SCAN+rVV10 single point on a slab in our DFT code, with a search for lower electronic states, 2 runs (108 to 113 atoms): 332 to 367 s each on 16 vCPUs (Intel Xeon).", "optB88-vdW single point on a slab in our DFT code, with a search for lower electronic states, 2 runs (108 to 113 atoms): 190 to 247 s each on 16 vCPUs (Intel Xeon).", "RPBE single point on a slab in our DFT code, with a search for lower electronic states, 2 runs (108 to 113 atoms): 59 to 180 s each on 16 vCPUs (AMD EPYC, Intel Xeon).", "searches for saddles and their ends with a learned potential, and not DFT (113 atoms): 20 s on one shared H100.", "rev-vdW-DF2 force constants of an adsorbate by finite differences in our DFT code (113 atoms): 571 s on 16 vCPUs (AMD EPYC)."]}